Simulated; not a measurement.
{"formula": "SrV2O6", "space_group": "C2/m", "property": "doping limits", "method": {"name": "r²SCAN supercells of the charged native defects, at one k-point, corrected for their size, and set against HSE06's band edges", "program": "VASP 6.6.1, with our DFT code for the band edges and the permittivity, and pydefect 0.10.1 for the correction", "known_error": "Where two crystals' limits differed by 0.75 eV or more, the one with the lower value had reached the higher measured carrier density in 26 of 26 p-type pairs, mostly against three oxides, and 36 of 47 n-type ones, and in wide gaps the limits can be too hopeful by 0.7 eV or more."}, "notes": ["The limits are from vacancies of Sr, V and O; interstitial Sr, V and O; the antisites O on Sr, O on V, Sr on O, V on O and V on Sr. Net charges are in brackets, with any spin. With its electrons paired, each is taken at its usual charges, or, if it has none, at growing charges of both signs, up to one that is too great for it, and beyond 4 only as far as its ions' full charges lead. Unpaired electrons are tried where one of those states has a level for them. A listed state needn't be the defect's stable one anywhere in the gap, and at a high charge may include carriers that the host traps beside it. The supercell has 72 atoms, and its images lie 9.8 Å apart. There, at one mean-value k-point, away from Γ, VASP relaxed 113 defect structures with PBEsol, and then, with r²SCAN, each defect's best at each charge that it held. A relaxation stops, often at its first step in the second functional, once it is predicted to gain under 4 meV more in the first or 8 meV in the second, and that gain is counted. One that runs out of steps may have up to 50 meV left. The size correction (after Kumagai and Oba) uses a static permittivity of 9 to 32 by axis.", "A limit is the Fermi level at which the first of these native defects costs nothing, and says nothing of whether a dopant dissolves or is shallow.", "The remaining notes are on the crystal's structure and ground state.", "In our tests on thirteen oxides of pentavalent V, the gap in r²SCAN was from 13% narrower than the measured one to 30% wider, and more often wider."], "caution": "Some of these results are doubtful; see the notes after them.", "structure": {"cell": {"a": 9.298, "b": 3.635, "c": 7.397, "beta": 109.35}, "sites": [["Sr", "2a", 0, 0, 0], ["V", "4i", 0.1858, 0, 0.6307], ["O", "4i", 0.0244, 0, 0.6794], ["O", "4i", 0.3019, 0, 0.4355], ["O", "4i", 0.3184, 0, 0.8488]], "relaxed_in": "r²SCAN", "starting_structure": "a calculated one from the Alexandria database"}, "values": {"host_band_gap_eV": 4.0, "p_type_limit_above_valence_band_eV": null, "n_type_limit_below_conduction_band_eV": 1.2, "growth_for_these_limits": "the best for each doping"}, "ground_state": {"method": "r²SCAN", "program": "our DFT code", "energy_above_hull_meV_per_atom": 33, "magnetic_order": "none"}, "notes_on_the_results": {"notes": ["The perfect crystal gains by a distortion that a defect or a carrier set off in another calculation, so it is probably unstable at 0 K, and these numbers are for the undistorted form.", "Aligned by the mean electrostatic potential, HSE06's valence-band top lies 0.67 eV below r²SCAN's, and its conduction-band bottom 0.52 eV above r²SCAN's, whose gap is 2.80 eV with the supercell's settings. HSE06 can make a gap this wide too narrow, and both limits too hopeful. In our tests the limits were up to 0.7 eV too hopeful in main-group oxides and nitrides, and the gaps fell shortest in salts, while those of titanates and a tantalate were about right. The chemical potentials are bounded by the crystal's competing phases, calculated in our DFT code with r²SCAN at 0 K, and by O₂ at 1000 K and 1 bar, with free energies from CODATA and the NIST-JANAF tables. Any lower form of its own formula is ignored. These energies put the crystal 29 meV per atom above its competing phases of other formulas, which is within the functional's error, so it is taken as level with them, which narrows the chemical potentials' range or fixes them.", "p-type limit: not settled, since the whole cell rearranged around one form of interstitial V (5+) and one form of V on O (7+), which might pin first. The structures that did settle put it at 1.86 eV or more, counted from the valence-band top into the gap. With the Fermi level at that value, V on Sr (3+) costs nothing. This is with chemical potentials, counted from the elements at 0 K, of −6.91 eV for Sr, −5.92 eV for V and −1.10 eV for O, in equilibrium with O₂ gas at 1000 K and 1 bar, solid V₂O₅ from our own calculations and solid Sr₂V₂O₇. The limit depends on how stable solid V₂O₅ really is, for which only a predicted structure was used.", "In that growth, with the Fermi level at the valence-band top, the formation energies, in the order in which the donors would pin it, are −5.59 eV for V on Sr (3+), −3.62 eV for the O vacancy (2+), −3.59 eV for V on Sr (2+, spin 1/2), −8.74 eV for interstitial V (5+), −6.82 eV for interstitial V (4+, spin 1/2), −9.93 eV for V on O (6+, spin 1/2), −6.35 eV for V on Sr (4+, spin 1/2), −7.76 eV for V on O (5+, spin 1), −10.44 eV for V on O (7+), −5.79 eV for V on O (4+, spin 3/2), −1.45 eV for the O vacancy (+, spin 1/2), −4.47 eV for Sr on O (4+), −3.24 eV for V on O (3+, spin 1), −4.89 eV for Sr on O (5+, spin 1/2), −1.74 eV for interstitial Sr (2+), −2.52 eV for interstitial Sr (3+, spin 1/2), −2.44 eV for Sr on O (3+, spin 1/2), 0.19 eV for V on O (2+, spin 3/2), 0.86 eV for O on Sr (2+, spin 1), 0.89 eV for Sr on O (2+), 1.76 eV for O on Sr (+, spin 1/2) and 3.01 eV for V on O (+, spin 1). For O on Sr (4+), a lower form of Sr on O (4+), a lower form of V on O (+, spin 1), a lower form of V on O (3+, spin 1) and a lower form of V on O (2+, spin 3/2) there is only a rough estimate from PBEsol, by which each would pin the Fermi level later. V on Sr (3+) has 4 O at 1.68 to 1.80 Å, where Sr had 6 O at 2.47 Å (of which 3 O are now 3.76 to 3.89 Å away), and lies 1.7 Å off the site.", "n-type limit: 1.20 eV, counted from the conduction-band bottom into the gap. With the Fermi level there, the Sr vacancy (2−) costs nothing. This is with chemical potentials, counted from the elements at 0 K, of −6.74 eV for Sr, −5.49 eV for V and −1.27 eV for O, in equilibrium with solid V₂O₅ from our own calculations, solid Sr₂V₂O₇ and solid SrV₆O₁₅ from the Materials Project. The limit depends on how stable solid V₂O₅ really is, for which only a predicted structure was used.", "In that growth, with the Fermi level at the conduction-band bottom, the formation energies, in the order in which the acceptors would pin it, are −2.41 eV for the Sr vacancy (2−), −0.65 eV for interstitial O (2−), 0.31 eV for the V vacancy (5−), 0.20 eV for O on Sr (3−, spin 1/2), 0.42 eV for the V vacancy (6−, spin 1/2), 0.79 eV for the V vacancy (4−, spin 1/2), 0.48 eV for O on Sr (2−), 1.24 eV for O on Sr (4−), 0.94 eV for interstitial O (−, spin 1/2), 1.37 eV for the Sr vacancy (−, spin 1/2), 3.20 eV for O on V (2−, spin 1/2), 1.73 eV for O on Sr (−, spin 1/2), 5.69 eV for O on V (−) and 8.01 eV for V on O (−). Where a defect costs more at a greater charge, by these energies it never takes that charge with the Fermi level in the gap. For O on V (3−) there is only a rough estimate from PBEsol, by which it would pin the Fermi level later. Around the Sr vacancy (2−), its 6 nearest O (at first 2.47 Å away) move by up to 0.2 Å outwards.", "O on V (+) is left out, since it doesn't hold that charge here, and takes electrons from the valence band or from distant atoms. O on V (5−), Sr on O (2−), Sr on O (−), V on O (3−) and V on O (2−) are left out, since each doesn't hold that charge here, and gives electrons to the conduction band or to distant atoms. Whether a defect holds a charge was tested only in PBEsol or r²SCAN, so a state that is left out might be held with the Fermi level between r²SCAN's band edge and HSE06's. A hole or an electron in a wide orbital that is made of a band's own states is taken to move with that band's edge from r²SCAN to HSE06. The formation energies above include that change, which is 0.67 eV for the Sr vacancy (−, spin 1/2), 1.05 eV for O on Sr (4−) and 2.09 eV for V on O (−).", "The remaining notes are on the crystal's structure and ground state.", "The crystal lies 33 meV per atom above another structure of this formula, a measured one (COD 1540209) in space group Pnma."]}, "run_times": {"this_property": ["Our DFT code, r²SCAN single point (9 atoms, 100 k-points): 10 s on 4 vCPUs (Intel Xeon).", "Our DFT code, HSE06 single point with band energies (9 atoms, 100 k-points, bands at 2 k-points): 44 s on 16 vCPUs (AMD EPYC).", "Our DFT code, r²SCAN single point with band energies (9 atoms, 192 k-points, bands at 4 k-points): 12 s on 4 vCPUs (Intel Xeon).", "Our DFT code, r²SCAN DFPT Γ-point phonons, permittivity and Born charges with their ground state (9 atoms, 120 k-points, further k-points of its own for the field's response): 17 s on 16 vCPUs (AMD EPYC).", "pydefect, finite-size charge corrections, 157 runs: 2 to 4 s each on 4 vCPUs, summing to 6.0 min.", "Its runs, timed or not, include those on the perfect crystal, and any on an element, but not those behind its hull of competing phases."]}}